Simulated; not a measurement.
{"formula": "Hf2ZrTaFe8", "space_group": "P3m1", "property": "electric field gradients and quadrupole couplings", "method": {"name": "r²SCAN", "program": "dft", "known_error": "In our tests on 74 crystals, none a known magnet or with a U, 83 quadrupole couplings lay typically 10% from the measured ones, but small ones can be far off, and in four salts with nearly degenerate d orbitals Fe's Mössbauer splittings were mostly 1.6 to 3 times too large."}, "notes": ["The gradients are for atoms at rest. Vzz is the tensor's principal value of largest size. A coupling is the size of eQVzz/h, for the isotope's tabulated quadrupole moment Q (Stone, IAEA, INDC(NDS)-0833, 2021). A site's number counts its element's sites in the structure's order.", "Spin–orbit coupling is left out, which can move the gradients at and beside Hf and Ta. In our tests it moved some heavy elements' by next to nothing, and Bi's in Bi₂Se₃ by over half.", "The gradients are those of the magnetic state, whose order, uneven filling of the orbitals or slight distortion can give a site a gradient or an asymmetry that the structure's symmetry forbids. Where it makes a site's atoms differ, the largest is given. An NQR line leaves out the hyperfine field of that order, which would split it.", "The remaining notes are on the crystal's structure and ground state.", "r²SCAN puts the magnetic metals Cr, Fe and Co too low in energy beside many of their compounds, so one that has been made can seem unstable, most of all where that element is among its competing phases.", "The magnetic orders were compared without spin–orbit coupling, which is strong on Ta, and can change which is lowest.", "r²SCAN can give a metal moments that are too large, or that the real one lacks, and can choose the wrong order."], "caution": "Some of these results are doubtful; see the notes after them.", "values": {"sites": {"Hf1": {"Vzz_1e21_V_per_m2": 0.24, "asymmetry": 0.0, "Vzz_axis": "along c (towards a neighbouring Zr)", "isotope": "177Hf", "quadrupole_coupling_size_MHz": 19.8, "highest_NQR_line_MHz": 4.24}, "Hf2": {"Vzz_1e21_V_per_m2": -1.76, "asymmetry": 0.0, "Vzz_axis": "along c (towards a neighbouring Ta)", "isotope": "177Hf", "quadrupole_coupling_size_MHz": 143, "highest_NQR_line_MHz": 30.7}, "Zr": {"Vzz_1e21_V_per_m2": 0.8, "asymmetry": 0.0, "isotope": "91Zr", "quadrupole_coupling_size_MHz": 3.4, "highest_NQR_line_MHz": 1.02}, "Ta": {"Vzz_1e21_V_per_m2": -1.75, "asymmetry": 0.0, "isotope": "181Ta", "quadrupole_coupling_size_MHz": 134, "highest_NQR_line_MHz": 28.7}, "Fe1": {"Vzz_1e21_V_per_m2": -6.16, "asymmetry": 0.0}, "Fe2": {"Vzz_1e21_V_per_m2": -6.6, "asymmetry": 0.0}, "Fe3": {"Vzz_1e21_V_per_m2": -4.6, "asymmetry": 0.52}, "Fe4": {"Vzz_1e21_V_per_m2": -4.44, "asymmetry": 0.34}}}, "structure": {"cell": {"a": 4.963, "c": 8.095}, "sites": [["Hf", "1a", 0, 0, 0], ["Hf", "1b", "1/3", "2/3", 0.1251], ["Zr", "1a", 0, 0, 0.6195], ["Ta", "1b", "1/3", "2/3", 0.4994], ["Fe", "1c", "2/3", "1/3", 0.0601], ["Fe", "1c", "2/3", "1/3", 0.5596], ["Fe", "3d", 0.4987, 0.5013, 0.809], ["Fe", "3d", 0.8343, 0.1657, 0.3116]], "relaxed_in": "r²SCAN", "starting_structure": "a calculated one, made by putting other elements into a structure from the Materials Project or the Crystallography Open Database and relaxing it with the learned potential PET-OMat"}, "ground_state": {"method": "r²SCAN", "program": "dft", "energy_above_hull_meV_per_atom": 19, "magnetic_order": "ferrimagnetic"}, "notes_on_the_results": {"notes": ["At Hf1, a coarser mesh of k-points changes the gradient by 15%.", "At Zr, Ta, Fe1, Fe2, Fe3 and Fe4, a coarser mesh of k-points may change the gradient by up to a quarter, or by 0.04 × 10²¹ V/m² where it is small."]}, "run_times": {"this_property": ["r²SCAN single point with electric field gradients, 2 runs (12 atoms, spin-polarised): 69 s (600 k-points) and 1.8 min (1,352 k-points) on 16 vCPUs (AMD EPYC)."]}}